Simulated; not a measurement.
{"formula": "NaCeNiF6", "space_group": "P-31c", "property": "refractive index and optical absorption", "method": {"name": "r²SCAN+U by independent particles, moved to HSE06's gap, without excitons, local fields, phonons or spin–orbit coupling", "program": "dft", "known_error": "We have no test on magnets, and in our tests on 54 other crystals with direct gaps over 1.2 eV, it missed the refractive index measured below the gap by 3% on average."}, "notes": ["In a magnet one shift for all transitions is crude, and those within an ion's own shell, which colour many such crystals, are missing. r²SCAN+U misplaces the f levels of Ce, so the transitions from or to them are unreliable.", "Spin–orbit coupling, which is left out, splits a partly filled f shell, and may change the gap and this spectrum markedly.", "The onsets share the error of HSE06's gap. In our tests on 44 magnetic insulators of 3d metals, HSE06 missed the measured gap, mostly an edge of absorption, by 0.7 eV on average, and was usually too wide.", "The remaining notes are on the crystal's structure and ground state.", "In our tests on five chlorides and bromides, the gap in r²SCAN with a U was up to 1.5 eV too narrow. We have tested no fluoride, whose gap may be several eV too narrow.", "r²SCAN+U can choose the wrong magnetic order, or give one to a crystal that really has none."], "caution": "The crystal's structure or ground state is in some doubt; see the notes after the results.", "structure": {"cell": {"a": 5.771, "c": 8.874}, "sites": [["Na", "2b", 0, 0, 0], ["Ce", "2c", "1/3", "2/3", 0.25], ["Ni", "2d", "2/3", "1/3", 0.25], ["F", "12i", 0.0405, 0.3691, 0.6289]], "relaxed_in": "r²SCAN+U (U = 1 eV on Ce and 2.4 eV on Ni)", "starting_structure": "a calculated one from the Alexandria database"}, "values": {"refractive_index_at_long_wavelengths": 1.47, "electronic_permittivity": 2.17, "refractive_index_at_589_nm": 1.48, "refractive_index_at_589_nm_by_polarisation": {"across c": 1.5, "along c": 1.45}, "birefringence_at_long_wavelengths": 0.046, "birefringence_at_589_nm": 0.048, "abbe_number": 84, "onset_of_direct_absorption_at_1_per_μm_eV": 6.22, "onset_above_band_gap_eV": 1.82, "onset_of_direct_absorption_at_10_per_μm_eV": 6.71, "direct_absorption_at_589_nm_per_μm": 0, "efficiency_of_an_ideal_solar_cell_0.5_μm_thick_by_direct_absorption_percent": 0.0}, "ground_state": {"method": "r²SCAN+U", "program": "dft", "energy_above_hull_meV_per_atom": 123, "magnetic_order": "antiferromagnetic", "kind_of_order_is_decided_in_this_method": false}, "notes_on_the_results": {"notes": ["Every transition is moved up by 2.14 eV, which makes the least direct gap 4.40 eV, as in HSE06. That is also its band gap.", "The transition across r²SCAN+U's least direct gap, at L, is forbidden or nearly so: its Kane energy 2|p|²/m is under 0.01 eV. No transition at that point up to 3.0 eV higher has a mean Kane energy of 1 eV.", "Direct absorption that is under 1 per μm, but can still matter in a thick piece, begins at the least direct gap of 4.40 eV.", "Some polarisation reaches 1 per μm at 6.09 eV, and at 6.42 eV all of them do, a spread of 0.34 eV. By axis, it is first reached at 6.42 eV across c and 6.09 eV along c.", "Up to 11 eV, the mean ε₂, smoothed by 0.1 eV, has peaks of 0.32 at 6.7 eV, 0.14 at 7.5 eV and 1.2 at 9.8 eV.", "The remaining notes are on the crystal's structure and ground state.", "The magnetic order is undecided, since the lowest states are too close to rank with confidence."]}, "run_times": {"this_property": ["HSE06 single point with band energies (18 atoms, 48 k-points, bands at 4 k-points, spin-polarised): 2.1 min on 16 vCPUs (AMD EPYC).", "r²SCAN+U single point with independent-particle optics, 2 runs (18 atoms, 245 k-points, spin-polarised): 31 s (1 k-point for the optics, 61 empty bands) and 10 min (89 empty bands, k·p interpolation between the k-points) on 16 vCPUs.", "Together these used 3.4 vCPU-hours."]}}